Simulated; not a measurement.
{"formula": "KInS2", "space_group": "R-3m", "property": "band gap", "method": {"name": "HSE06, without phonons or spin–orbit coupling, but for the values that name the coupling", "program": "dft", "known_error": "In our tests on 150 semiconductors to which it gave 1 to 4 eV, HSE06 missed the measured gap by 0.3 eV on average, and was up to about 1 eV too narrow in ionic ones."}, "notes": ["HSE06's band edges were sought on its k-mesh, at points where the ground state's bands lie at or near their edges, and where its own levels pointed to a narrower gap. So a place that symmetry doesn't fix is usually taken from those bands, and is only rough.", "Coordinates of k are in the reciprocal axes of the conventional cell."], "caution": "The crystal's structure or ground state is in some doubt; see the notes after the results.", "values": {"band_gap_eV": 2.93, "gap_type": "indirect", "valence_top_at": "near k = (0, 0.17, 0.33)", "conduction_bottom_at": "Γ", "least_direct_gap_eV": 3.11, "least_direct_gap_at": "Γ", "band_gap_with_spin_orbit_eV": 2.92}, "structure": {"cell": {"a": 3.9, "c": 21.848}, "sites": [["K", "3a", 0, 0, 0], ["In", "3b", 0, 0, 0.5], ["S", "6c", 0, 0, 0.232]], "relaxed_in": "r²SCAN", "starting_structure": "a calculated one from the Materials Cloud three-dimensional crystals database, as copied in the data set Massive Atomic Diversity"}, "ground_state": {"method": "r²SCAN", "program": "dft", "energy_above_hull_meV_per_atom": 34, "band_gap_eV": 2.51, "magnetic_order": "none"}, "notes_on_the_results": {"notes": ["The gap with spin–orbit coupling is HSE06's, less the 0.01 eV that the coupling takes from the gap in r²SCAN on this structure.", "The remaining notes are on the crystal's structure and ground state.", "The crystal lies 34 meV per atom above another structure of this formula, a measured one (COD 8104474) in space group C2/c."]}, "run_times": {"this_property": ["HSE06 single point with band energies (4 atoms, 108 k-points, bands at 4 k-points): 9 s on 16 vCPUs (AMD EPYC).", "r²SCAN+SOC single point with band energies (4 atoms, 108 k-points, with a search for the band edges over many further k-points): 5 s on 16 vCPUs (AMD EPYC).", "Together these used 3.7 vCPU-minutes.", "Of these, the runs added for a study of the band edges with spin–orbit coupling (methods run: r²SCAN+SOC) used 80 vCPU-seconds.", "A calculation may also rest on runs that weren't added for it."]}}